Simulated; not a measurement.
{"formula": "V4NiPt5", "space_group": "P4/mmm", "property": "magnetocrystalline anisotropy and orbital moments", "method": {"name": "r²SCAN with spin–orbit coupling, in the projected form, by second variation, summed by tetrahedra", "program": "dft", "known_error": "On 20 ferromagnetic metals in our tests, given their measured structures and orders, it had the measured easy direction for 16 and the anisotropy constant within a factor of two for 10, but another order can reverse its sign. r²SCAN has no unique form for spins that can tilt. On 60 random magnets with small cells, in the DFT code but with smearing, older PAW data and coarser k-meshes, the spin–orbit part in its multicollinear form, which we trust less, differed from the projected form's by a median of 21%, and had the other sign for 6. In the projected form, second variation came within 10% of self-consistent runs for 56 of the 58 of those that had both."}, "notes": ["In the calculated order, spins are opposed in all of the V1–V1 pairs at 2.70 Å and in all of the V2–V2 pairs at 2.70 Å. An element's sites are numbered as they come in the structure. The real crystal's pattern can be another.", "With so heavy an element, second variation can be a third off a self-consistent result.", "The anisotropy is for 0 K, and includes the dipolar energy. We haven't tested the orbital moments against measurements.", "The remaining notes are on the crystal's structure and ground state.", "r²SCAN can give a metal moments that are too large, or that the real one lacks, and can choose the wrong order."], "values": {"anisotropy_constant_MJ_per_m3": -0.62, "anisotropy_energy_meV_per_magnetic_atom": -0.11, "easy_plane_at_right_angles_to": "c", "direction_is_clear_of_the_k_point_error": true, "spin_magnetisation_T": 0.07, "orbital_moments_μB": {"spins along c": {"V1": -0.001, "V2": 0.001, "Ni": 0.059, "Pt2": 0.02}, "spins along a": {"V1": 0.019, "V2": 0.009, "Ni": 0.056, "Pt2": 0.017}}}, "structure": {"cell": {"a": 2.704, "c": 19.044}, "sites": [["V", "2g", 0, 0, 0.195], ["V", "2g", 0, 0, 0.3982], ["Ni", "1a", 0, 0, 0], ["Pt", "1d", 0.5, 0.5, 0.5], ["Pt", "2h", 0.5, 0.5, 0.0969], ["Pt", "2h", 0.5, 0.5, 0.2966]], "relaxed_in": "r²SCAN", "starting_structure": "a calculated one from the Alexandria database"}, "ground_state": {"method": "r²SCAN", "program": "dft", "energy_above_hull_meV_per_atom": 65, "magnetic_order": "ferrimagnetic"}, "notes_on_the_results": {"notes": ["Spin–orbit coupling is added to the collinear state by second variation. In r²SCAN the spin moments within atomic spheres are V1 0.92 and −0.97; V2 ±0.93; Ni 0.69; Pt2 0.09 μB. The magnetic atoms are taken to be those of V1, V2 and Ni.", "The spins lie in the plane at right angles to c. Along c they cost 0.107 meV per magnetic atom more, so K = −0.62 MJ/m³, to within about 0.09 from the k-points and how they are summed.", "In meV per magnetic atom, the energy along a less that along c is made of −0.112 from spin–orbit coupling in second variation with smearing, +0.002 from removing the smearing and +0.003 from the dipolar fields between the atoms (without a sample's shape). Half the change in each element's spin–orbit energy is V +0.031, Ni −0.048, Pt −0.114. That splits what two elements cause together equally between them, and would add up to the first part if second order were exact.", "Orbital moments are means over a site's atoms, projected on orthogonalised (Löwdin) atomic orbitals, in second variation, and positive where parallel to the atom's spin.", "The anisotropy field 2|K|/M would be 23.3 T, but no field, magnetic hardness or energy product is given as a value where μ₀M is under 0.2 T.", "The dipolar part is summed over the spin density of the run without spin–orbit coupling. It leaves out each atom's field on itself, taking an atom to be all the points that lie nearest to it.", "In its projected form, r²SCAN sees the spin density only along the direction that is being tested, so a tilt of the spins away from that direction has no exchange field.", "The finest k-mesh has 1,352 points. The directions' energies are summed on it by tetrahedra, which have no smearing but converge more slowly with the k-mesh. The density, the spin and orbital moments and the elements' shares have a Gaussian smearing of 0.1 eV. The PAW data and the cutoff, of 627 eV, are the defaults of the DFT code."]}, "run_times": {"this_property": ["r²SCAN single point (20 atoms, 169 k-points, spin-polarised): 79 s on 8 vCPUs (Intel Xeon).", "NumPy and SciPy, dipolar sum over the spin density: 18 s on 8 vCPUs (Intel Xeon).", "r²SCAN single point with force-theorem magnetic anisotropy, continued from the converged state, 2 runs (20 atoms, 169 k-points, spin-polarised): 5.6 min and 17 min (1,352-point k-mesh for the non-self-consistent bands) on 8 vCPUs (Intel Xeon).", "Together these used 3.2 vCPU-hours."]}}